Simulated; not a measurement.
{"formula": "CuSc2(P2O7)2", "space_group": "P2_1/c", "property": "relaxed structure and formation energy", "method": {"name": "r²SCAN+U (U = 3 eV on Cu)", "program": "dft", "known_error": "On oxides, oxysalts and halides of mono- and divalent Cu in our tests, each left out of the fit of its elements' energies, it missed measured formation enthalpies by 0.02 eV per atom on average. Its competing phases and elements may have used any of our builds. Put on one zero, their energies agreed within 0.13 meV per atom in nine of ten, but about one magnetic run in fifty ended in another state."}, "notes": ["A learned potential took the relaxation's first steps, and DFT finished it. No distortion of lower symmetry was looked for, except any that an order of spins or orbitals brings, so the crystal may be unstable against one.", "The hull is built from a list of measured and predicted phases of these elements, in the same method. Most of those were relaxed by a learned potential and then loosely by DFT, which in a few left the potential's cell as it was.", "The energies of the metals with a U, and of O₂, F₂ and Cl₂, each have a shift that is fitted to measured formation enthalpies.", "A label such as P1 counts that element's sites, in the structure's order.", "Our list of phases has no other structure of this formula, so none was compared.", "In our tests on ten oxides and oxychlorides of divalent Cu, the gap in r²SCAN with a U missed measured ones by 0.4 eV on average, and was from 1.0 too narrow to 0.4 too wide.", "r²SCAN+U can choose the wrong magnetic order, or give one to a crystal that really has none."], "caution": "Some of these results are doubtful; see the notes after them.", "structure": {"cell": {"a": 6.744, "b": 5.381, "c": 17.134, "beta": 110.89}, "sites": [["Cu", "2a", 0, 0, 0], ["Sc", "4e", 0.2164, 0.2541, 0.8803], ["P", "4e", 0.1165, 0.246, 0.1664], ["P", "4e", 0.4439, 0.2375, 0.5942], ["O", "4e", 0.0065, 0.5334, 0.8798], ["O", "4e", 0.0327, 0.0031, 0.1164], ["O", "4e", 0.1296, 0.2164, 0.255], ["O", "4e", 0.2513, 0.2037, 0.0137], ["O", "4e", 0.3551, 0.2319, 0.6693], ["O", "4e", 0.3923, 0.5606, 0.3859], ["O", "4e", 0.4725, 0.019, 0.4109]], "relaxed_in": "r²SCAN+U (U = 3 eV on Cu)", "before_relaxation": {"source": "a guess, made by putting other elements into another crystal's structure, and relaxing or resizing it with learned potentials", "space_group": "P2_1/c", "cell": {"a": 6.769, "b": 5.345, "c": 17.148, "beta": 111.03}, "sites": [["Cu", "2a", 0, 0, 0], ["Sc", "4e", 0.2177, 0.2494, 0.8805], ["P", "4e", 0.1171, 0.2475, 0.1662], ["P", "4e", 0.4446, 0.2309, 0.5943], ["O", "4e", 0.009, 0.5328, 0.8803], ["O", "4e", 0.036, 0.0013, 0.1167], ["O", "4e", 0.1328, 0.2172, 0.255], ["O", "4e", 0.2559, 0.1998, 0.0139], ["O", "4e", 0.3547, 0.2269, 0.6687], ["O", "4e", 0.3842, 0.5741, 0.3834], ["O", "4e", 0.4794, 0.0308, 0.4117]]}}, "values": {"formation_energy_eV_per_atom": -2.767, "energy_above_hull_meV_per_atom": 0, "band_gap_eV": 2.41, "gap_is_direct": false, "least_direct_gap_eV": 2.52, "density_g_per_cm3": 2.87, "volume_Å3_per_atom": 13.83, "magnetic_order": "ferromagnetic", "kind_of_order_is_decided_in_this_method": false, "net_moment_μB_per_formula_unit": 1.0, "dimensions_of_bonding": 3, "is_polar": false, "nearest_neighbours_Å": {"P–O": 1.5, "Cu–O": 1.93, "Sc–O": 2.02}, "neighbours": {"Cu": "4 O (2 at 1.93 and 2 at 1.96 Å) [CuO₄ square, angles 84 to 96°]", "Sc": "6 O at 2.02 to 2.23 Å [ScO₆ octahedron, uneven bonds, angles 72 to 98°]", "P1 and P2": "4 O at 1.50 to 1.60 Å", "O1, O3, O6 and O7": "1 P at 1.50 to 1.51 Å and 1 Sc at 2.02 to 2.06 Å (P–O–Sc 146 to 167°)", "O2 and O4": "1 P at 1.55 to 1.56 Å, 1 Cu at 1.93 to 1.96 Å (P–O–Cu 118 to 129°) and 1 Sc at 2.19 to 2.23 Å", "O5": "2 P at 1.60 Å (129° apart)"}, "shortest_distances_of_other_pairs_Å": {"Cu–Sc": 3.22}, "lowest_mixture_of_other_formulas": [{"formula": "ScPO4", "space_group": "I4_1/amd", "share_of_atoms": 0.429, "formation_energy_eV_per_atom": -3.263, "structure_is_from": "the Materials Project"}, {"formula": "ScP3O9", "space_group": "I-43d", "share_of_atoms": 0.309, "formation_energy_eV_per_atom": -2.789, "structure_is_from": "the Materials Project"}, {"formula": "Cu2P2O7", "space_group": "C2/c", "share_of_atoms": 0.262, "formation_energy_eV_per_atom": -1.918, "structure_is_from": "the Materials Project"}], "energy_above_that_mixture_meV_per_atom": -4}, "notes_on_the_results": {"notes": ["The lowest orders that were compared lie within 1 meV per magnetic atom of each other, so in this method the crystal would order only below about 10 K, if at all, unless other pairs of spins couple more strongly.", "Through its 4 O, Cu shares edges with 2 Sc, and corners with 4 P. Through its 6 O, Sc shares an edge with 1 Cu, and corners with 6 P. Through its 4 O, each P shares corners with 1 Cu, 3 Sc and 1 P (P–O–P 129°).", "The formation energy is relative to Cu's fitted energy, hcp Sc (ferromagnetic in r²SCAN, unlike the real metal; the moments lower that metal by about 40 meV per Sc atom), black P (measured enthalpies usually start from red P or else from white P, which lies higher) and O₂'s fitted energy.", "The relaxed crystal is itself among the listed phases, one built by analogy with a form of CuFe₂P₄O₁₄.", "The magnetic order is undecided, since the lowest states are too close to rank with confidence.", "The gap depends on the order: in r²SCAN+U and on the same k-points, another state, with opposed spins and no net moment, has a gap that is 0.05 eV wider.", "Occupations of the d shells' natural orbitals, out of 1 for each spin, with U = 3 eV on Cu: Cu, majority 1.00 × 3, 0.99, 0.98 and minority 1.00 × 3, 0.98, 0.31.", "The electrons with a U may settle in several states, and this is the lowest that a search found in this cell.", "The band gap runs from the top of the valence bands at Γ in the majority spin to the bottom of the conduction bands at the zone-boundary point k = (0.5, 0, 0) in the other. The least direct gap within one spin lies at the zone-boundary point k = (0.5, 0, 0). Here k is in the reciprocal axes of the conventional cell."]}, "run_times": {"relaxation_and_ground_state": ["The learned potential PET-MAD, first guess at the structure, which DFT may not use (42 atoms): 18 s on 4 vCPUs (AMD EPYC).", "r²SCAN+U single point, 17 runs (spin-polarised): from 6 s (42 atoms, 12 k-points, light settings) to 80 s (42 atoms, 72 k-points) on 16 vCPUs, summing to 8.3 min.", "r²SCAN+U single point (42 atoms, 12 k-points, light settings): 26 s on 4 vCPUs (Intel Xeon).", "r²SCAN+U search for the lowest filling of the orbitals, 2 runs (42 atoms, 9 k-points, spin-polarised, light settings): 61 to 66 s each on 4 vCPUs (Intel Xeon).", "r²SCAN+U relaxation (42 atoms, 18 k-points, spin-polarised, 6 steps): 28 s on 16 vCPUs (AMD EPYC).", "r²SCAN+U single point with band energies, 2 runs (42 atoms, 72 k-points, spin-polarised): 87 s (bands at 21 k-points) and 1.7 min (bands at 58 k-points) on 16 vCPUs (Intel Xeon).", "Together these used 3.4 vCPU-hours."]}}